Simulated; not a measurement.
{"formula": "V2FeCo", "space_group": "P4/mmm", "property": "electric field gradients and quadrupole couplings", "method": {"name": "r²SCAN", "program": "dft", "known_error": "In our tests on 74 crystals, none a known magnet or with a U, 83 quadrupole couplings lay typically 10% from the measured ones, but small ones can be far off, and in four salts with nearly degenerate d orbitals Fe's Mössbauer splittings were mostly 1.6 to 3 times too large."}, "notes": ["The gradients are for atoms at rest. Vzz is the tensor's principal value of largest size. A coupling is the size of eQVzz/h, for the isotope's tabulated quadrupole moment Q (Stone, IAEA, INDC(NDS)-0833, 2021).", "The gradients are those of the magnetic state, whose order, uneven filling of the orbitals or slight distortion can give a site a gradient or an asymmetry that the structure's symmetry forbids. Where it makes a site's atoms differ, the largest is given. An NQR line leaves out the hyperfine field of that order, which would split it.", "The remaining notes are on the crystal's structure and ground state.", "r²SCAN puts the magnetic metals Cr, Fe and Co too low in energy beside many of their compounds, so one that has been made can seem unstable, most of all where that element is among its competing phases.", "r²SCAN can give a metal moments that are too large, or that the real one lacks, and can choose the wrong order."], "caution": "Some of these results are doubtful; see the notes after them.", "structure": {"cell": {"a": 4.069, "c": 2.931}, "sites": [["V", "2e", 0, 0.5, 0.5], ["Fe", "1a", 0, 0, 0], ["Co", "1c", 0.5, 0.5, 0]], "relaxed_in": "r²SCAN", "starting_structure": "a calculated one from the Alexandria database"}, "values": {"sites": {"V": {"Vzz_1e21_V_per_m2": 0.67, "asymmetry": 0.21, "Vzz_axis": "at right angles to c", "isotope": "51V", "quadrupole_coupling_size_MHz": 0.842, "highest_NQR_line_MHz": 0.18}, "Fe": {"Vzz_1e21_V_per_m2": -0.06, "asymmetry": 0.0}, "Co": {"Vzz_1e21_V_per_m2": -0.52, "asymmetry": 0.0, "isotope": "59Co", "quadrupole_coupling_size_MHz": 5.3, "highest_NQR_line_MHz": 1.14}}}, "ground_state": {"method": "r²SCAN", "program": "dft", "energy_above_hull_meV_per_atom": 94, "magnetic_order": "ferrimagnetic"}, "notes_on_the_results": {"notes": ["By Löwdin's projections, V's d orbitals hold 3.99 electrons, and dxy + dx²−y² − (dxz + dyz)/2 − dz² is 0.00, with z along the axis of Vzz. These counts move charge from anions to cations, so they compare only between sites with like neighbours, and to about 0.03 electron. A positive imbalance makes Vzz more positive, but uneven p orbitals, which aren't counted, often outweigh it.", "At Fe and Co, a coarser mesh of k-points may change the gradient by up to a quarter, or by 0.04 × 10²¹ V/m² where it is small.", "The remaining notes are on the crystal's structure and ground state.", "The crystal's relaxation began in space group I4/mmm with 8 atoms in the primitive cell, and ended within 0.03 Å of the higher symmetry of space group P4/mmm."]}, "run_times": {"this_property": ["r²SCAN single point with electric field gradients, 2 runs (8 atoms, spin-polarised): 33 s (1,944 k-points) and 1.8 min (16×16×16 k-mesh) on 16 vCPUs.", "r²SCAN single point (8 atoms, 864 k-points, spin-polarised): 2.6 min on 4 vCPUs (Intel Xeon).", "Together these used 48 vCPU-minutes."]}}